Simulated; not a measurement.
{"material": "amorphous Zr₅₂Y₄₈ oxide", "nominal_atomic_percent": {"O": 63.77, "Y": 17.39, "Zr": 18.84}, "how_its_cells_were_made": "The learned potential PET-MAD-S 1.6 cooled 6 melts of about 102 atoms (starting temperature 4000 to 4400 K) at 93 to 290 K/ps, with its pressure corrected to DFT's, to 45% of their starting temperature, and then to 300 K in a few ps. VASP, in r²SCAN+rVV10 without spin, then relaxed each glass's atoms and volume at 0 K. Springs kept the hot anions from pairing. So fast a quench leaves more disorder than a real glass has, and the composition may really crystallise or unmix.", "remarks": ["Some of these results are doubtful; see the notes after them."], "cell": "Number 2 of 5. One cell's values scatter about the glass's.", "atoms_in_the_cell": {"O": 65, "Y": 18, "Zr": 19}, "structure": {"method": "A learned potential's quench, last relaxed in r²SCAN+rVV10 by our DFT code.", "cubic_cell_side_angstrom": 11.104, "positions_angstrom": {"O": [[7.83, 1.87, 4.2], [6.96, 10.36, 4.24], [5.66, 8.54, 0.82], [10.93, 9.55, 6.71], [6.06, 1.66, 7.55], [7.98, 3.25, 10.12], [3.34, 2.55, 8.19], [2.75, 2.65, 5.62], [0.31, 6.43, 6.26], [2.69, 7.63, 1.02], [2.52, 8.03, 7.16], [0.12, 5.53, 2.27], [10.93, 8.1, 1.4], [9.05, 7.54, 7.84], [4.77, 6.15, 2.91], [7.01, 0.58, 10.14], [9.03, 10.64, 0.73], [3.81, 10.73, 2.42], [3.65, 5.16, 6.86], [2.42, 10.85, 5.74], [8.26, 9.95, 6.54], [8.06, 4.03, 5.71], [9.78, 10.25, 4.03], [6.4, 9.4, 9.2], [10.79, 4.5, 4.82], [0.61, 3.09, 7.44], [0.82, 10.69, 0.71], [6.48, 10.96, 1.62], [9.43, 10.34, 9.36], [8.49, 8.1, 11.02], [5.51, 3.23, 2.41], [5.14, 7.64, 7.0], [10.76, 2.35, 0.27], [9.56, 1.82, 8.8], [1.34, 0.09, 3.28], [2.5, 1.71, 0.14], [5.22, 3.0, 10.89], [6.85, 6.72, 8.79], [8.03, 4.65, 2.69], [4.21, 8.75, 4.64], [7.44, 7.4, 5.69], [8.17, 2.23, 1.32], [7.66, 8.42, 2.74], [10.64, 7.21, 9.87], [2.42, 5.48, 4.27], [5.15, 4.36, 4.88], [2.67, 2.46, 2.68], [1.15, 8.4, 4.06], [3.09, 4.82, 1.14], [3.46, 10.92, 8.05], [5.26, 1.66, 5.11], [5.91, 4.25, 7.77], [9.61, 7.11, 4.12], [1.35, 4.77, 9.92], [4.43, 10.94, 10.5], [4.09, 5.77, 9.88], [9.26, 4.88, 8.25], [0.76, 0.52, 8.55], [0.09, 0.94, 5.94], [6.9, 5.76, 0.4], [10.55, 2.0, 2.97], [5.72, 10.21, 6.87], [9.64, 5.23, 0.1], [8.59, 1.4, 6.6], [1.09, 9.08, 9.77]], "Y": [[7.8, 3.12, 7.92], [4.72, 1.18, 1.04], [4.65, 6.64, 0.74], [9.17, 5.92, 6.18], [1.84, 9.23, 2.12], [10.72, 3.65, 9.42], [8.79, 6.8, 1.83], [9.92, 3.75, 1.84], [1.02, 6.32, 0.35], [0.46, 7.91, 7.93], [4.3, 6.55, 5.04], [3.3, 0.97, 4.14], [5.5, 9.33, 2.86], [8.39, 0.4, 2.66], [1.59, 4.59, 6.29], [9.94, 2.53, 5.1], [3.21, 3.66, 10.21], [2.26, 10.87, 9.99]], "Zr": [[6.86, 3.79, 0.61], [5.44, 0.08, 8.79], [8.42, 8.8, 4.56], [4.62, 3.11, 6.61], [9.91, 0.07, 7.61], [8.73, 6.39, 9.66], [3.67, 4.31, 2.9], [6.85, 3.63, 4.01], [5.03, 5.99, 8.22], [0.46, 6.41, 4.05], [1.86, 1.39, 7.17], [0.51, 10.2, 4.91], [1.05, 1.4, 1.64], [8.83, 1.28, 10.61], [3.75, 9.37, 6.56], [10.46, 9.2, 10.86], [7.09, 9.68, 0.03], [6.91, 0.53, 5.82], [7.12, 8.41, 7.5]]}}, "density": {"method": "The volume that VASP's r²SCAN+rVV10 gave after the learned potential's quench.", "known_error": "It was 4% from the measured density (root mean square) in 45 oxide glasses and dense films.", "g_per_cm3": 5.3}, "thermal_conductivity": {"method": "Calculated by the harmonic theory of Allen and Feldman, in r²SCAN+rVV10 without spin, by our plane-wave PAW DFT code. That relaxed the cell's atoms again at its volume, to 0.003 eV/Å, and found its force constants by perturbation theory, at 500 eV and Γ. They were interpolated to 4×4×4 wavevectors, with the long-ranged forces of the Born charges. A mode's diffusivity sums its couplings to the others by the heat flux, and we gave that sum's delta function a Gaussian's standard deviation of 1 meV, which is four spacings of the lower half of the modes. The modes have Bose–Einstein statistics, and the structure is frozen at every temperature. Anharmonicity, the long free paths of sound waves, any electrons' heat and a film's interfaces are left out.", "known_error": "It usually reads low, and it failed its check on films. For about 55 bulk oxide glasses at room temperature, it gave a median 0.8 of the measured value, and 0.65 to 1.1 for eight in ten. About a quarter of those were measured as diffusivities, which we multiplied by our own heat capacities. For 19 oxide and nitride films the median was 0.8 too, but that range was 0.5 to 1.6, and it predicted the changes between one laboratory's films no better than assuming none. In–Zn and In–Ga–Zn oxides read 0.45 to 0.75, and no oxide of Hf or Zr could be checked. Other temperatures are nearly unchecked, and the cold values can be much lower still, as Si₃N₄'s was at 100 K.", "at_300_k_w_per_m_k": 1.0, "along_x_y_and_z_at_300_k_w_per_m_k": [0.984, 0.986, 1.03], "by_temperature_w_per_m_k": {"100 K": 0.507, "150 K": 0.711, "200 K": 0.848, "250 K": 0.939, "300 K": 1.0, "400 K": 1.07, "500 K": 1.11, "600 K": 1.14}}, "dielectric_response": {"method": "Perturbation theory in r²SCAN+rVV10 by our DFT code, on a shifted 2×2×2 mesh, with the ions' part from the harmonic modes at Γ. One soft mode can dominate that part in a cell.", "known_error": "These weren't themselves checked against measurements. In 356 oxide cells both constants were a median 2% above those of a method in VASP, whose static constant erred by about 25% against measured oxides. That one was 1.6 to 1.8 times too high for five of nine films with much La or Zr, and only 0.4 to 0.6 of the four highest measured constants, those of Nb₂O₅, SrTa₂O₆, LaLuO₃ and a bismuth borate.", "electronic_dielectric_constant": 4.27, "static_dielectric_constant": 21.6, "mean_born_charges_e": {"O": -2.52, "Y": 3.87, "Zr": 4.95}}, "notes_on_the_results": {"remarks": ["2 of the 6 melts showed Bragg peaks at first, and ended amorphous only when cooled again, faster.", "1 of the 6 melts ended with crystallites or stacked layers, and is left out."]}, "run_times": ["r²SCAN+rVV10 relaxation, perturbation theory with a field and Allen–Feldman sums in our DFT code (102 atoms): 637 s on 16 vCPUs (AMD EPYC)."]}